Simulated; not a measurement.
{"formula": "MnSb2S4", "space_group": "C2/m", "property": "dielectric response", "method": {"name": "r²SCAN+rVV10 finite displacements for the vibrations and the Born charges, by forces and Berry phases, and HSE06 perturbation theory for the electronic permittivity, at 0 K, in its magnetic order and averaged over that order's domains", "program": "dft", "known_error": "In our tests of this method on magnetic insulators in which HSE06 gave a value, most of them with a U, the electronic permittivity was typically 5% from the measured one (12 crystals, whose mean errors reached 10%), and the static one typically 7% (15, many measured at room temperature, whose mean errors reached 21%), but no tested crystal was made of layers or chains."}, "notes": ["Perturbation theory here doesn't take r²SCAN with spin, so the electronic permittivity is HSE06's, on the same structure.", "The indices and the reflectance, at normal incidence, hold well below the gap and above the vibrations, and the polarisability is by Clausius and Mossotti's relation. A single permittivity is a mean over directions, and the single index and the reflectance follow from the mean electronic permittivity. The principal indices are listed lowest first, and the birefringence is their spread.", "Tensors have x along a and y in the plane of a and b, and a Born tensor is that of the atom at its site's listed position, with a row for each direction of the field. An element's sites are numbered in the structure's order.", "The listed frequencies are harmonic, at Γ and transverse, with each degenerate set given once. Stability away from Γ wasn't calculated.", "The values leave out spin–orbit coupling.", "The remaining notes are on the crystal's structure and ground state.", "A crystal with this formula and space group has been made, but this one began from another, predicted structure, and needn't have the same arrangement of atoms.", "A non-collinear magnetic order, of which none was calculated, may be lower.", "Without a U, the gap in r²SCAN+rVV10 of a compound with moments on an open d shell can be several times too narrow.", "r²SCAN+rVV10 can choose the wrong magnetic order, or give one to a crystal that really has none."], "caution": "Some of these results are doubtful; see the notes after them.", "values": {"static_permittivity": 22.8, "electronic_permittivity": 7.41, "ionic_permittivity": 15.4, "refractive_index": 2.72, "principal_refractive_indices": [2.416, 2.705, 3.01], "birefringence": 0.594, "reflectance_below_the_gap": 0.214, "electronic_polarisability_Å3_per_formula_unit": 28.8, "static_permittivity_tensor": [[17.5, 0, -5.6], [0, 36.3, 0], [-5.6, 0, 14.7]], "electronic_permittivity_tensor": [[6.59, 0, -0.74], [0, 9.06, 0], [-0.74, 0, 6.56]], "born_charges_e": [{"site": "Mn", "mean": 2.64, "tensor": [[3.73, 0, 0.97], [0, 2.76, 0], [0.68, 0, 1.42]]}, {"site": "Sb", "mean": 3.83, "tensor": [[2.43, 0, -1.16], [0, 5.37, 0], [-1.0, 0, 3.68]]}, {"site": "S1", "mean": -2.6, "tensor": [[-1.76, 0, 0.04], [0, -3.95, 0], [0.49, 0, -2.09]]}, {"site": "S2", "mean": -2.55, "tensor": [[-2.53, 0, 0.63], [0, -2.8, 0], [0.17, 0, -2.3]]}], "infrared_active_frequencies_cm-1": [87, 95, 162, 165, 187, 227, 233, 274, 322], "permittivity_that_each_adds": [2.74, 3.12, 1.49, 5.87, 0.75, 0.1, 0.66, 0.57, 0.12], "other_optical_frequencies_cm-1": [58, 75, 109, 182, 190, 217, 267, 285, 300], "highest_polar_longitudinal_frequency_cm-1": 342}, "structure": {"cell": {"a": 12.422, "b": 3.788, "c": 7.92, "beta": 108.21}, "sites": [["Mn", "2a", 0, 0, 0], ["Sb", "4i", 0.2446, 0, 0.7578], ["S", "4i", 0.136, 0, 0.3152], ["S", "4i", 0.3776, 0, 0.0659]], "relaxed_in": "r²SCAN+rVV10", "starting_structure": "a guess, made by putting other elements into another crystal's structure, and relaxing or resizing it with learned potentials"}, "ground_state": {"method": "r²SCAN+rVV10", "program": "dft", "energy_above_hull_meV_per_atom": 13, "magnetic_order": "antiferromagnetic"}, "notes_on_the_results": {"notes": ["Of the 15.4 that the ions add to the mean permittivity, 5.87 comes from the vibration at 165 cm⁻¹ (kinetic energy 57% S and 37% Mn), 3.12 from that at 95 cm⁻¹ (43% Mn, 34% Sb and 22% S) and 2.74 from that at 87 cm⁻¹ (45% Mn, 29% Sb and 26% S). The polar vibrations' mean frequency, weighted by what each adds and taken over inverse squares, is 122 cm⁻¹.", "The lowest optical vibration's kinetic energy is 94% Sb, and the highest one's 82% S and 17% Sb.", "Where the gap without exact exchange is narrow or closed, as it is here, HSE06's electronic permittivity can be far off.", "The structure's symmetry forbids piezoelectricity.", "For comparison, the crystal was relaxed again and calculated wholly in PBEsol, with a U of 3.9 eV on Mn, without dispersion forces. Its volume there is 1.2% smaller. Its gap on the k-mesh is then 1.06 eV. That gives a mean electronic permittivity of 9.16 and a static one of 25.1, with the lowest vibration at 61 cm⁻¹. That relaxation, and any run in PBEsol with phonons or Berry phases, count in this record's times, but not in its values.", "The remaining notes are on the crystal's structure and ground state.", "Another structure of this formula, a measured one (COD 9011491) in space group Pnma, lies 11 meV per atom below the crystal."]}, "run_times": {"this_property": ["r²SCAN+rVV10 finite-difference Γ-point phonons with their ground state (14 atoms, 75 k-points, spin-polarised): 6.3 min on 16 vCPUs (Intel Xeon).", "r²SCAN+rVV10 single point with Berry-phase polarisation, 22 runs (14 atoms, 150 k-points, spin-polarised): 20 to 72 s each on 16 vCPUs (Intel Xeon), summing to 21 min.", "HSE06 single point (14 atoms, 36 k-points, spin-polarised): 40 s on 16 vCPUs (Intel Xeon).", "HSE06 DFPT permittivity and Born charges with their ground state (14 atoms, 36 k-points, further k-points of its own for the field's response, spin-polarised): 12 min on 32 vCPUs (Intel Xeon).", "PBEsol+U single point (14 atoms, 36 k-points, spin-polarised): 20 s on 4 vCPUs (Intel Xeon).", "PBEsol+U relaxation, 2 runs (14 atoms, spin-polarised): 25 s (36 k-points, 8 steps) and 28 s (120 k-points, 2 steps) on 16 vCPUs (Intel Xeon).", "PBEsol+U single point with band energies, 3 runs (14 atoms, 120 k-points, spin-polarised): from 18 s (bands at 30 k-points) to 21 s (bands at 77 k-points) on 16 vCPUs (Intel Xeon), summing to 59 s.", "PBEsol+U DFPT Γ-point phonons, permittivity and Born charges with their ground state (14 atoms, 75 k-points, further k-points of its own for the field's response, spin-polarised): 3.4 min on 16 vCPUs (Intel Xeon).", "Together these used 15 vCPU-hours."]}}